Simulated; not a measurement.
{"material": "amorphous SiO₂/largely crystalline HfO₂ with an oxide layer of 50% Rb and 50% Zr", "family": "dipole layers between amorphous silica and largely crystalline hafnia", "design": {"dopant": "Rb", "codopant": "Zr", "share": 50}, "added_cations_1e14_per_cm2": {"Rb": 3.63, "Zr": 3.63}, "method": "Learned potentials made this structure. NEP89 quenched the two films, and PET-MAD relaxed them, and then, with every mass set to 25 u, melted the middle of the stack at 5000 K, held it at 3200 K for 4.5 ps, cooled it to 1400 K in 9 ps and then to 100 K, and relaxed it. r²SCAN at 500 eV (PAW, Γ point, dipole correction) then relaxed it for up to 12 steps, towards 0.12 eV/Å. Atoms tagged 0 stayed where the potentials put them, and those tagged 2 moved as one body. The undoped stacks' and crystalline oxides' values were calculated beforehand in the DFT code, with the same PAW files. A threshold shift is the vacuum step of a blank, which is the same stack with a layer of HfO₂, less this stack's.", "check_against_measurements": "This method missed its check: for six elements, differences between mean shifts were 0.32 V off, where 0.25 was allowed and predicting no change gives 0.44. That supports a large change's direction, and not its size. The other quantities are unchecked. No measured shift was compared for Rb. No measured shift was compared for Zr.", "limits": "There is no silicon channel, gate metal or fixed charge, and the layer was put at the interface by hand. The potentials have no explicit long-range electrostatics. PET-MAD's energies favour large dipoles more than r²SCAN's do, so it probably exaggerates differences between layers. The slab's free faces can set its gap. The melt's height is fixed by an assumed volume for each oxide, which the added thickness mostly repeats.", "note": "This is one small glass. Its step scatters from glass to glass by 0.6 to 1.2 V, depending on the layer, so only the mean of many is a prediction. A state's shares are as the DFT code divides it among the atoms, and another division would give other shares.", "zero_of_the_shifts": "The blank only adds HfO₂ to HfO₂, which should shift nothing, yet its vacuum step lies 0.26 ± 0.05 V from that of the stack with no layer, for an unknown cause. So the zero of these shifts is unsure by about that much, and those from the blank were mostly more negative than the measured ones.", "threshold_shift_of_all_cells_V": {"mean": -1.13, "standard_error": 0.084, "cells": 127, "mean_from_the_stack_with_no_layer": -0.869}, "r2SCAN": {"vacuum_step_hafnia_less_silica_eV": 0.473, "slab_gap_eV": 3.697, "highest_filled_state_shares": {"O": 0.95, "Si": 0.0, "Hf": 0.05, "Rb": 0.0, "Zr": 0.0}, "lowest_empty_state_shares": {"O": 0.7, "Si": 0.23, "Hf": 0.0, "Rb": 0.04, "Zr": 0.03}, "threshold_shift_V": -2.302, "largest_force_left_eV_per_angstrom": 0.096, "dopants": {"Rb": {"effective_coordination_number": 6.28, "oxygen_bond_angstrom": 2.952, "share_of_its_oxygens_on_Si": 0.5, "share_of_its_oxygens_on_Hf": 0.46}, "Zr": {"effective_coordination_number": 4.71, "oxygen_bond_angstrom": 2.035, "share_of_its_oxygens_on_Si": 0.18, "share_of_its_oxygens_on_Hf": 0.71}}, "Si_O_Si_bridges": 46, "oxygens_on_one_Si": 4, "O_O_bonds": 0}, "structure_from_the_learned_potentials": {"cell_angstrom": [10.5, 10.5, 29.0], "elements": "O O Si O O Si O O O O Si Si O Si O O Si Si Si O Si O O O Si Si O O O O Si Si O O O O Si O O O O O Si O Si Si O Si O O O O Si O O O O O O O O Si O Si Si Si O O Si O O O O O Hf O O O O O O Hf Hf Hf Hf O Hf Hf O O O O O O O Hf O Hf O O O O O O Hf O Hf Hf O O Hf O Hf O O O O O Hf Hf Hf O O Hf O O O Hf O O O Hf Hf O O Hf O O O O Hf Hf O O Rb Zr O Rb O Zr O Rb Zr Rb O O Zr O O O O O", "tags": "100111001101111001110010100101000110100000010100001100010110011111110101211221212111122111112222212112211222112221221111111122221112212212112222111111111111111111", "positions_angstrom": [[0.228, 5.408, 11.19], [4.109, 6.675, 7.242], [1.584, 4.051, 7.765], [6.738, 1.06, 12.074], [5.055, 6.288, 10.96], [1.599, 4.522, 10.968], [2.352, 7.379, 5.488], [8.678, 5.124, 7.382], [2.714, 1.564, 9.832], [8.772, 3.433, 9.456], [1.629, 8.667, 6.209], [0.236, 7.029, 11.544], [3.353, 7.948, 12.304], [1.536, 8.833, 9.398], [4.131, 2.01, 12.006], [1.655, 8.47, 7.835], [7.398, 9.168, 8.298], [3.232, 9.526, 12.872], [8.293, 1.395, 12.378], [4.772, 6.018, 13.5], [3.836, 0.393, 6.066], [2.869, 3.189, 7.297], [3.855, 0.77, 18.19], [0.127, 3.354, 7.6], [3.929, 6.42, 12.174], [7.943, 5.652, 6.018], [7.91, 9.407, 5.198], [1.349, 7.614, 10.46], [6.96, 10.434, 7.378], [2.984, 9.527, 9.631], [5.672, 6.67, 7.661], [6.789, 10.482, 5.757], [5.194, 10.15, 5.516], [4.771, 10.05, 12.515], [4.921, 5.853, 16.464], [5.534, 3.272, 6.423], [9.38, 9.555, 10.551], [0.074, 8.82, 5.721], [6.182, 8.06, 8.357], [6.534, 6.389, 6.33], [7.602, 4.289, 5.145], [2.514, 9.981, 5.815], [3.943, 3.288, 6.067], [5.108, 0.493, 10.048], [9.007, 8.393, 5.924], [5.222, 0.841, 11.63], [3.984, 0.674, 7.672], [2.973, 6.073, 6.236], [8.116, 2.613, 7.048], [3.692, 1.853, 5.313], [2.884, 9.593, 14.387], [1.807, 4.345, 9.378], [9.042, 3.619, 7.896], [3.614, 4.779, 5.413], [7.008, 1.477, 5.112], [2.254, 0.226, 12.099], [8.846, 6.849, 5.371], [1.625, 3.007, 11.682], [7.64, 5.491, 10.804], [8.65, 8.45, 7.522], [5.913, 5.393, 8.629], [3.7, 0.425, 9.22], [8.499, 2.935, 11.885], [7.878, 3.842, 10.721], [2.596, 1.713, 11.448], [6.07, 5.269, 10.234], [9.448, 8.044, 11.19], [6.225, 3.644, 10.536], [7.038, 2.917, 5.882], [7.954, 9.604, 9.748], [1.665, 5.462, 6.987], [7.461, 6.843, 15.352], [0.433, 5.967, 23.881], [9.804, 2.45, 16.429], [2.532, 4.253, 19.739], [8.074, 7.708, 21.872], [5.353, 0.713, 22.068], [0.088, 6.136, 16.303], [8.118, 2.457, 23.827], [3.966, 7.776, 18.258], [0.428, 2.467, 23.886], [7.78, 8.624, 16.692], [2.587, 7.775, 19.746], [0.01, 5.982, 18.386], [5.188, 5.92, 18.508], [0.426, 9.47, 23.888], [6.826, 4.208, 23.454], [7.798, 7.624, 19.8], [6.652, 9.43, 19.879], [3.956, 2.421, 20.279], [3.941, 9.514, 20.195], [6.712, 2.471, 20.145], [8.074, 4.206, 21.869], [8.118, 9.454, 23.833], [5.353, 4.213, 22.064], [1.576, 7.718, 23.458], [0.103, 0.715, 22.07], [2.507, 0.727, 19.728], [2.824, 7.724, 21.872], [1.195, 4.267, 18.112], [1.426, 9.503, 20.067], [8.073, 0.705, 21.874], [5.353, 7.716, 22.066], [6.36, 0.918, 18.219], [5.238, 2.521, 18.75], [0.101, 7.718, 22.072], [4.238, 2.464, 22.353], [6.824, 7.709, 23.457], [8.665, 10.225, 17.837], [6.567, 3.529, 15.3], [1.574, 0.718, 23.462], [8.123, 5.952, 23.827], [9.489, 2.462, 22.356], [3.93, 4.151, 18.328], [5.677, 2.461, 23.881], [2.869, 9.469, 23.832], [6.545, 7.585, 18.126], [9.215, 2.271, 19.906], [7.816, 4.226, 19.739], [10.444, 9.41, 18.632], [0.003, 2.65, 18.323], [0.854, 0.682, 18.178], [3.956, 5.993, 20.192], [7.78, 0.65, 19.657], [2.824, 4.216, 21.868], [2.874, 5.968, 23.822], [2.871, 2.471, 23.83], [9.491, 5.962, 22.355], [6.668, 5.938, 20.027], [9.093, 7.672, 18.173], [1.157, 7.838, 18.178], [9.487, 9.465, 22.359], [6.822, 0.708, 23.459], [9.209, 9.458, 20.243], [5.68, 5.962, 23.878], [4.241, 5.965, 22.35], [9.234, 6.02, 20.198], [0.103, 4.213, 22.07], [1.446, 6.014, 19.894], [9.167, 4.349, 18.263], [1.578, 4.216, 23.456], [4.236, 9.465, 22.357], [5.676, 9.461, 23.885], [2.824, 0.722, 21.875], [2.672, 7.243, 15.754], [6.044, 5.457, 15.038], [8.595, 1.457, 13.94], [0.462, 0.244, 15.008], [0.335, 7.12, 13.146], [8.52, 3.119, 15.124], [1.468, 2.494, 19.882], [6.907, 8.218, 12.575], [5.2, 9.525, 18.393], [4.735, 1.066, 15.306], [9.207, 0.233, 11.673], [6.408, 4.169, 18.251], [9.6, 6.683, 14.789], [9.223, 8.637, 15.295], [6.022, 9.472, 16.456], [8.913, 4.81, 14.261], [2.773, 5.359, 11.749], [0.22, 9.798, 9.668]]}, "structure_after_r2SCAN": {"cell_angstrom": [10.5, 10.5, 29.0], "elements": "O O Si O O Si O O O O Si Si O Si O O Si Si Si O Si O O O Si Si O O O O Si Si O O O O Si O O O O O Si O Si Si O Si O O O O Si O O O O O O O O Si O Si Si Si O O Si O O O O O Hf O O O O O O Hf Hf Hf Hf O Hf Hf O O O O O O O Hf O Hf O O O O O O Hf O Hf Hf O O Hf O Hf O O O O O Hf Hf Hf O O Hf O O O Hf O O O Hf Hf O O Hf O O O O Hf Hf O O Rb Zr O Rb O Zr O Rb Zr Rb O O Zr O O O O O", "tags": "100111001101111001110010100101000110100000010100001100010110011111110101211221212111122111112222212112211222112221221111111122221112212212112222111111111111111111", "positions_angstrom": [[0.25, 5.422, 11.157], [4.109, 6.675, 7.242], [1.584, 4.051, 7.765], [6.767, 1.077, 12.016], [5.098, 6.344, 10.925], [1.632, 4.556, 10.955], [2.352, 7.379, 5.488], [8.678, 5.124, 7.382], [2.727, 1.594, 9.823], [8.766, 3.428, 9.447], [1.629, 8.667, 6.209], [0.238, 7.04, 11.54], [3.392, 7.993, 12.258], [1.528, 8.846, 9.399], [4.169, 2.05, 11.975], [1.655, 8.47, 7.835], [7.398, 9.168, 8.298], [3.254, 9.55, 12.869], [8.314, 1.403, 12.361], [4.786, 6.035, 13.458], [3.836, 0.393, 6.066], [2.869, 3.189, 7.297], [3.735, 0.705, 18.127], [0.127, 3.354, 7.6], [3.969, 6.468, 12.138], [7.943, 5.652, 6.018], [7.91, 9.407, 5.198], [1.352, 7.633, 10.458], [6.96, 10.434, 7.378], [2.97, 9.549, 9.617], [5.672, 6.67, 7.661], [6.789, 10.482, 5.757], [5.194, 10.15, 5.516], [4.792, 10.095, 12.534], [4.857, 5.772, 16.399], [5.534, 3.272, 6.423], [9.375, 9.554, 10.542], [0.074, 8.82, 5.721], [6.182, 8.06, 8.357], [6.534, 6.389, 6.33], [7.602, 4.289, 5.145], [2.514, 9.981, 5.815], [3.943, 3.288, 6.067], [5.109, 0.491, 10.042], [9.007, 8.393, 5.924], [5.241, 0.861, 11.621], [3.984, 0.674, 7.672], [2.973, 6.073, 6.236], [8.116, 2.613, 7.048], [3.692, 1.853, 5.313], [2.886, 9.586, 14.377], [1.822, 4.354, 9.361], [9.042, 3.619, 7.896], [3.614, 4.779, 5.413], [7.008, 1.477, 5.112], [2.295, 0.26, 12.085], [8.846, 6.849, 5.371], [1.668, 3.052, 11.677], [7.691, 5.507, 10.772], [8.65, 8.45, 7.522], [5.913, 5.393, 8.629], [3.699, 0.439, 9.227], [8.539, 2.942, 11.87], [7.899, 3.857, 10.727], [2.627, 1.749, 11.445], [6.11, 5.306, 10.238], [9.448, 8.05, 11.18], [6.244, 3.68, 10.557], [7.038, 2.917, 5.882], [7.952, 9.608, 9.738], [1.665, 5.462, 6.987], [7.407, 6.755, 15.364], [0.302, 5.907, 23.825], [9.836, 2.398, 16.357], [2.422, 4.204, 19.689], [7.942, 7.649, 21.816], [5.221, 0.653, 22.011], [-0.008, 6.111, 16.257], [7.986, 2.397, 23.771], [3.86, 7.7, 18.198], [0.296, 2.408, 23.83], [7.692, 8.591, 16.653], [2.479, 7.715, 19.694], [-0.099, 5.93, 18.358], [5.085, 5.865, 18.462], [0.294, 9.41, 23.832], [6.694, 4.148, 23.398], [7.682, 7.568, 19.75], [6.531, 9.37, 19.835], [3.818, 2.361, 20.215], [3.822, 9.457, 20.117], [6.582, 2.414, 20.107], [7.942, 4.146, 21.813], [7.986, 9.394, 23.777], [5.221, 4.153, 22.008], [1.444, 7.659, 23.402], [-0.029, 0.655, 22.014], [2.389, 0.669, 19.673], [2.692, 7.664, 21.816], [1.091, 4.227, 18.062], [1.305, 9.442, 20.036], [7.942, 0.645, 21.818], [5.221, 7.656, 22.01], [6.242, 0.851, 18.184], [5.129, 2.461, 18.719], [-0.031, 7.658, 22.016], [4.106, 2.404, 22.297], [6.692, 7.649, 23.401], [8.564, 10.176, 17.786], [6.541, 3.443, 15.245], [1.442, 0.658, 23.406], [7.991, 5.893, 23.771], [9.357, 2.402, 22.3], [3.828, 4.105, 18.281], [5.545, 2.401, 23.825], [2.737, 9.41, 23.776], [6.434, 7.554, 18.071], [9.085, 2.221, 19.844], [7.706, 4.16, 19.678], [10.345, 9.353, 18.61], [-0.088, 2.6, 18.295], [0.756, 0.618, 18.135], [3.834, 5.939, 20.131], [7.657, 0.591, 19.623], [2.692, 4.156, 21.812], [2.742, 5.908, 23.766], [2.74, 2.411, 23.774], [9.359, 5.902, 22.299], [6.549, 5.879, 19.96], [8.988, 7.628, 18.116], [1.054, 7.788, 18.126], [9.355, 9.405, 22.303], [6.691, 0.648, 23.403], [9.081, 9.401, 20.19], [5.548, 5.902, 23.822], [4.109, 5.905, 22.294], [9.108, 5.959, 20.124], [-0.029, 4.153, 22.014], [1.323, 5.964, 19.855], [9.06, 4.282, 18.185], [1.447, 4.156, 23.4], [4.105, 9.405, 22.301], [5.544, 9.401, 23.829], [2.692, 0.662, 21.819], [2.616, 7.195, 15.702], [6.015, 5.374, 15.012], [8.594, 1.427, 13.922], [0.433, 0.146, 15.08], [0.331, 7.104, 13.135], [8.509, 3.086, 15.124], [1.343, 2.443, 19.828], [6.966, 8.41, 12.926], [5.095, 9.457, 18.352], [4.699, 1.095, 15.332], [9.225, 0.249, 11.64], [6.31, 4.099, 18.192], [9.519, 6.644, 14.749], [9.061, 8.608, 15.157], [5.94, 9.422, 16.38], [8.847, 4.764, 14.207], [2.812, 5.414, 11.684], [0.206, 9.8, 9.64]]}, "run_times": ["melt and quench of 2 cells with the learned potential PET-MAD, 64 runs (162 atoms): 2,123 to 4,220 s each on 4 vCPUs (AMD EPYC, Intel Xeon).", "r²SCAN relaxation, 127 runs (162 atoms): 100 to 1,238 s each on 16 vCPUs (AMD EPYC, Intel Xeon).", "HSE06 single point, 4 runs (162 atoms): 411 to 592 s each on 16 vCPUs (AMD EPYC)."]}